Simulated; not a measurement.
{"material": "amorphous Ta₆₅Sc₃₅ oxide", "nominal_atomic_percent": {"O": 68.25, "Sc": 11.11, "Ta": 20.63}, "how_its_cells_were_made": "The learned potential PET-MAD-S 1.6 cooled 6 melts of about 101 atoms (starting temperature 4000 to 4400 K) at 88 to 97 K/ps, with its pressure corrected to DFT's, to 45% of their starting temperature, and then to 300 K in a few ps. VASP, in r²SCAN+rVV10 without spin, then relaxed each glass's atoms and volume at 0 K. Springs kept the hot anions from pairing. So fast a quench leaves more disorder than a real glass has, and the composition may really crystallise or unmix.", "cell": "Number 6 of 6. One cell's values scatter about the glass's.", "atoms_in_the_cell": {"O": 69, "Sc": 11, "Ta": 21}, "structure": {"method": "A learned potential's quench, last relaxed in r²SCAN+rVV10 by our DFT code.", "cubic_cell_side_angstrom": 10.98, "positions_angstrom": {"O": [[2.23, 1.54, 6.54], [2.53, 5.92, 2.82], [8.21, 3.68, 7.99], [9.64, 3.07, 4.25], [9.29, 3.09, 1.77], [8.93, 7.8, 0.45], [7.1, 7.08, 4.78], [2.44, 10.7, 4.54], [7.6, 6.96, 7.59], [10.2, 6.95, 4.72], [8.01, 2.17, 10.16], [4.28, 8.09, 8.99], [7.38, 5.46, 9.81], [5.16, 1.13, 0.86], [6.3, 3.52, 3.04], [10.58, 6.14, 1.83], [7.0, 9.22, 2.7], [5.77, 8.77, 6.47], [3.36, 3.64, 4.43], [7.83, 2.12, 5.75], [0.79, 3.95, 1.37], [1.54, 10.1, 8.25], [8.37, 5.32, 2.99], [4.65, 1.4, 3.51], [9.68, 0.24, 4.45], [8.37, 5.08, 5.58], [4.84, 9.57, 3.92], [3.21, 7.63, 4.61], [2.54, 9.2, 10.44], [7.92, 10.93, 8.19], [6.84, 10.86, 5.09], [8.07, 10.32, 0.11], [0.97, 8.32, 5.78], [6.19, 7.01, 1.33], [5.48, 3.25, 8.43], [2.68, 3.52, 8.1], [5.44, 9.65, 0.57], [10.12, 5.49, 9.99], [3.61, 8.11, 1.93], [5.17, 6.04, 3.61], [10.03, 7.19, 7.47], [1.05, 8.49, 3.15], [3.08, 10.58, 1.97], [0.19, 9.7, 0.86], [3.04, 2.48, 1.64], [4.06, 4.5, 1.81], [1.85, 0.69, 10.79], [10.77, 4.33, 6.95], [7.38, 1.1, 2.78], [10.49, 10.15, 6.7], [6.89, 8.11, 9.72], [3.99, 6.31, 10.92], [1.6, 2.09, 3.61], [10.54, 0.85, 1.98], [4.89, 6.18, 7.14], [8.52, 8.92, 5.54], [10.51, 8.86, 9.35], [5.89, 4.23, 5.43], [10.55, 0.61, 9.43], [1.17, 7.26, 0.28], [3.96, 0.87, 9.06], [2.19, 5.62, 5.98], [0.69, 4.65, 3.83], [5.93, 3.56, 0.2], [4.63, 1.75, 6.08], [1.94, 5.35, 9.81], [9.97, 1.72, 6.93], [1.76, 7.27, 8.26], [9.49, 8.84, 2.92]], "Sc": [[1.47, 5.07, 7.7], [10.5, 9.3, 4.6], [8.74, 6.95, 9.37], [3.84, 10.84, 10.88], [6.16, 2.14, 4.76], [8.57, 0.23, 6.23], [1.59, 0.97, 1.81], [4.06, 5.6, 5.39], [0.59, 0.75, 7.42], [1.3, 6.63, 4.46], [5.67, 10.83, 2.39]], "Ta": [[2.95, 9.1, 3.47], [4.41, 6.46, 1.8], [5.06, 2.84, 1.68], [0.57, 5.43, 0.12], [6.98, 3.71, 9.52], [10.01, 4.42, 2.8], [6.59, 9.08, 4.62], [7.0, 8.59, 0.58], [2.78, 7.35, 9.92], [3.02, 1.52, 4.78], [0.45, 8.58, 7.55], [5.77, 7.6, 7.88], [8.78, 6.98, 5.93], [9.2, 1.49, 3.06], [9.21, 3.42, 6.45], [2.32, 3.98, 2.84], [10.45, 8.11, 1.61], [6.81, 5.17, 4.12], [0.84, 10.17, 10.15], [8.65, 0.48, 9.76], [3.97, 2.24, 7.85]]}}, "density": {"method": "The volume that VASP's r²SCAN+rVV10 gave after the learned potential's quench.", "known_error": "It was 4% from the measured density (root mean square) in 45 oxide glasses and dense films.", "g_per_cm3": 6.77}, "thermal_conductivity": {"method": "Calculated by the harmonic theory of Allen and Feldman, in r²SCAN+rVV10 without spin, by our plane-wave PAW DFT code. That relaxed the cell's atoms again at its volume, to 0.003 eV/Å, and found its force constants by perturbation theory, at 500 eV and Γ. They were interpolated to 4×4×4 wavevectors, with the long-ranged forces of the Born charges. A mode's diffusivity sums its couplings to the others by the heat flux, and we gave that sum's delta function a Gaussian's standard deviation of 1.1 meV, which is four spacings of the lower half of the modes. The modes have Bose–Einstein statistics, and the structure is frozen at every temperature. Anharmonicity, the long free paths of sound waves, any electrons' heat and a film's interfaces are left out.", "known_error": "It usually reads low, and it failed its check on films. For about 55 bulk oxide glasses at room temperature, it gave a median 0.8 of the measured value, and 0.65 to 1.1 for eight in ten. About a quarter of those were measured as diffusivities, which we multiplied by our own heat capacities. For 19 oxide and nitride films the median was 0.8 too, but that range was 0.5 to 1.6, and it predicted the changes between one laboratory's films no better than assuming none. In–Zn and In–Ga–Zn oxides read 0.45 to 0.75, and no oxide of Hf or Zr could be checked. Other temperatures are nearly unchecked, and the cold values can be much lower still, as Si₃N₄'s was at 100 K.", "at_300_k_w_per_m_k": 0.801, "along_x_y_and_z_at_300_k_w_per_m_k": [0.883, 0.76, 0.759], "by_temperature_w_per_m_k": {"100 K": 0.389, "150 K": 0.545, "200 K": 0.659, "250 K": 0.741, "300 K": 0.801, "400 K": 0.876, "500 K": 0.92, "600 K": 0.946}}, "dielectric_response": {"method": "Perturbation theory in r²SCAN+rVV10 by our DFT code, on a shifted 2×2×2 mesh, with the ions' part from the harmonic modes at Γ. One soft mode can dominate that part in a cell.", "known_error": "These weren't themselves checked against measurements. In 356 oxide cells both constants were a median 2% above those of a method in VASP, whose static constant erred by about 25% against measured oxides. That one was 1.6 to 1.8 times too high for five of nine films with much La or Zr, and only 0.4 to 0.6 of the four highest measured constants, those of Nb₂O₅, SrTa₂O₆, LaLuO₃ and a bismuth borate.", "electronic_dielectric_constant": 4.35, "static_dielectric_constant": 21.0, "mean_born_charges_e": {"O": -2.48, "Sc": 4.05, "Ta": 6.03}}, "run_times": ["r²SCAN+rVV10 relaxation, perturbation theory with a field and Allen–Feldman sums in our DFT code (101 atoms): 531 s on 16 vCPUs (AMD EPYC)."]}